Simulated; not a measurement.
{"formula": "MnCrSnCl6", "space_group": "Cc", "property": "electric field gradients and quadrupole couplings", "method": {"name": "r²SCAN+U+rVV10 (U = 1.7 eV on Mn and 1 eV on Cr)", "program": "dft", "known_error": "In our tests on 74 crystals, none a known magnet or with a U, 83 quadrupole couplings lay typically 10% from the measured ones, but small ones can be far off, and in four salts with nearly degenerate d orbitals Fe's Mössbauer splittings were mostly 1.6 to 3 times too large."}, "notes": ["The gradients are for atoms at rest. Vzz is the tensor's principal value of largest size. A coupling is the size of eQVzz/h, for the isotope's tabulated quadrupole moment Q (Stone, IAEA, INDC(NDS)-0833, 2021). A site's number counts its element's sites in the structure's order.", "Spin–orbit coupling is left out, which can move the gradients at and beside Sn. In our tests it moved some heavy elements' by next to nothing, and Bi's in Bi₂Se₃ by over half.", "The gradients are those of the magnetic state, whose order, uneven filling of the orbitals or slight distortion can give a site a gradient or an asymmetry that the structure's symmetry forbids. Where it makes a site's atoms differ, the largest is given. An NQR line leaves out the hyperfine field of that order, which would split it.", "The remaining notes are on the crystal's structure and ground state.", "In our tests on five chlorides and bromides, the gap in r²SCAN with a U was up to 1.5 eV too narrow.", "r²SCAN+U+rVV10 can choose the wrong magnetic order, or give one to a crystal that really has none.", "With a U, an order of the d orbitals can distort a crystal far more than it really does."], "caution": "The crystal's structure or ground state is in some doubt; see the notes after the results.", "values": {"sites": {"Mn": {"Vzz_1e21_V_per_m2": 1.93, "asymmetry": 0.22, "isotope": "55Mn", "quadrupole_coupling_size_MHz": 15.4, "highest_NQR_line_MHz": 4.58}, "Cr": {"Vzz_1e21_V_per_m2": -6.89, "asymmetry": 0.15, "isotope": "53Cr", "quadrupole_coupling_size_MHz": 25.0, "highest_NQR_line_MHz": 12.5}, "Sn": {"Vzz_1e21_V_per_m2": 4.35, "asymmetry": 0.69}, "Cl1": {"Vzz_1e21_V_per_m2": -9.64, "asymmetry": 0.34, "Vzz_axis": "at 85° to its shortest bond (to Cr)", "isotope": "35Cl", "quadrupole_coupling_size_MHz": 19.0, "highest_NQR_line_MHz": 9.7}, "Cl2": {"Vzz_1e21_V_per_m2": 9.41, "asymmetry": 0.71, "Vzz_axis": "towards a neighbouring Sn", "isotope": "35Cl", "quadrupole_coupling_size_MHz": 18.6, "highest_NQR_line_MHz": 10.0}, "Cl3": {"Vzz_1e21_V_per_m2": -9.2, "asymmetry": 0.58, "Vzz_axis": "at 85° to its shortest bond (to Cr)", "isotope": "35Cl", "quadrupole_coupling_size_MHz": 18.2, "highest_NQR_line_MHz": 9.58}, "Cl4": {"Vzz_1e21_V_per_m2": -9.51, "asymmetry": 0.37, "Vzz_axis": "at 84° to its shortest bond (to Cr)", "isotope": "35Cl", "quadrupole_coupling_size_MHz": 18.8, "highest_NQR_line_MHz": 9.61}, "Cl5": {"Vzz_1e21_V_per_m2": -8.64, "asymmetry": 0.46, "Vzz_axis": "at 84° to its shortest bond (to Cr)", "isotope": "35Cl", "quadrupole_coupling_size_MHz": 17.1, "highest_NQR_line_MHz": 8.83}, "Cl6": {"Vzz_1e21_V_per_m2": 9.91, "asymmetry": 0.59, "Vzz_axis": "towards a neighbouring Sn", "isotope": "35Cl", "quadrupole_coupling_size_MHz": 19.6, "highest_NQR_line_MHz": 10.4}}}, "structure": {"cell": {"a": 6.361, "b": 11.472, "c": 12.279, "beta": 91.97}, "sites": [["Mn", "4a", 0, 0.1638, 0], ["Cr", "4a", 0.0015, 0.1643, 0.5002], ["Sn", "4a", 0.0182, 0.4971, 0.7487], ["Cl", "4a", 0.1426, 0.0066, 0.3974], ["Cl", "4a", 0.1879, 0.3289, 0.3712], ["Cl", "4a", 0.1889, 0.3204, 0.8823], ["Cl", "4a", 0.3228, 0.1805, 0.6101], ["Cl", "4a", 0.3362, 0.1925, 0.111], ["Cl", "4a", 0.3617, 0.4897, 0.63]], "relaxed_in": "r²SCAN+U+rVV10 (U = 1.7 eV on Mn and 1 eV on Cr)", "starting_structure": "a calculated one from the Alexandria database"}, "ground_state": {"method": "r²SCAN+U+rVV10", "program": "dft", "energy_above_hull_meV_per_atom": 29, "magnetic_order": "antiferromagnetic"}, "notes_on_the_results": {"notes": ["By Löwdin's projections, Cl1's p orbital along the axis of Vzz holds 1.95 electrons, and the two across it 1.80 each on average; Cl4's p orbital along the axis of Vzz holds 1.95 electrons, and the two across it 1.80 each on average; Cl6's p orbital along the axis of Vzz holds 1.72 electrons, and the two across it 1.91 each on average. These counts move charge from anions to cations, so they compare only between sites with like neighbours, and to about 0.03 electron. In our tests an imbalance of under 0.2 electron followed the gradient poorly.", "The remaining notes are on the crystal's structure and ground state.", "The crystal's relaxation began in space group P-31c with 18 atoms in the primitive cell, and didn't keep that symmetry.", "The electrons with a U may settle in several states, and this is the lowest that a search found in this cell."]}, "run_times": {"this_property": ["r²SCAN+U+rVV10 single point with electric field gradients (18 atoms, 108 k-points, spin-polarised): 3.0 min on 16 vCPUs (Intel Xeon).", "r²SCAN+U+rVV10 single point (18 atoms, 108 k-points, spin-polarised): 3.1 min on 16 vCPUs (Intel Xeon).", "Together these used 97 vCPU-minutes."]}}